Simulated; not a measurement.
{"formula": "Ba2LaAuO6", "space_group": "Fm-3m", "property": "electric field gradients and quadrupole couplings", "method": {"name": "r²SCAN", "program": "dft", "known_error": "In our tests on 74 crystals, 83 quadrupole couplings of various elements lay typically 10% from the measured ones, and within 25% four times in five, though small ones can be far off."}, "notes": ["The gradients are for atoms at rest. Vzz is the tensor's principal value of largest size. A coupling is the size of eQVzz/h, for the isotope's tabulated quadrupole moment Q (Stone, IAEA, INDC(NDS)-0833, 2021).", "Spin–orbit coupling is left out, which can move the gradients at and beside Au. In our tests it moved some heavy elements' by next to nothing, and Bi's in Bi₂Se₃ by over half.", "The remaining notes are on the crystal's structure and ground state.", "In our tests on compounds of Rh, Ir, Pd, Pt or Au with oxygen or a halogen, the gap in r²SCAN was typically 30 to 50% narrower than HSE06's, which may itself be too wide."], "structure": {"cell": {"a": 8.601}, "sites": [["Ba", "8c", 0.25, 0.25, 0.25], ["La", "4a", 0, 0, 0], ["Au", "4b", 0.5, 0.5, 0.5], ["O", "24e", 0.2683, 0, 0]], "relaxed_in": "r²SCAN", "starting_structure": "a calculated one from the Open Quantum Materials Database"}, "values": {"sites": {"Ba": {"Vzz_1e21_V_per_m2": 0.0}, "La": {"Vzz_1e21_V_per_m2": 0.0}, "Au": {"Vzz_1e21_V_per_m2": 0.0}, "O": {"Vzz_1e21_V_per_m2": 13.7, "asymmetry": 0.0, "Vzz_axis": "along ⟨100⟩ (towards a neighbouring Au)", "isotope": "17O", "quadrupole_coupling_size_MHz": 8.5, "highest_NQR_line_MHz": 2.55}}}, "ground_state": {"method": "r²SCAN", "program": "dft", "energy_above_hull_meV_per_atom": 14, "magnetic_order": "none"}, "notes_on_the_results": {"notes": ["Among the atoms of O, Vzz lies along 3 different directions.", "By Löwdin's projections, O's p orbital along the axis of Vzz holds 1.41 electrons, and the two across it 1.76 each on average. These counts move charge from anions to cations, so they compare only between sites with like neighbours, and to about 0.03 electron. In our tests such counts followed large changes of a gradient, but not always those of about 10%."]}, "run_times": {"this_property": ["r²SCAN single point with electric field gradients (10 atoms, 6×6×6 k-mesh): 5 s on 4 vCPUs (AMD EPYC).", "r²SCAN single point (10 atoms, 6×6×6 k-mesh): 5 s on 4 vCPUs (AMD EPYC).", "Together these used 40 vCPU-seconds."]}}